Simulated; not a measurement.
{"series": "Cr on Si's site in 3C-SiC, at each charge, as a scatterer of heat", "what_changes": "the charge", "about": "These values are gathered from the members' own records, and the series may have further members that aren't given here. A pair of members is compared in the methods that have both. The methods disagree on it if two put it in opposite orders, each by more than any stated margin, and it's otherwise too close to tell if one is within that margin. Signs are counted likewise. A percentage is null where the mean size is within the margin. Agreement between methods doesn't show that they're right.", "quantities": [{"quantity": "the thermal resistivity that 1e20 defects per cm³ add at 300 K, in m K/kW", "methods_and_checks": ["Each value is from VASP's force constants in that method, our T-matrix for one defect, and phono3py's Boltzmann equation, with our own sum over the three lowest branches. HSE06 and PBEsol take part of their force constants from r²SCAN, so the three aren't independent. Scattering by free carriers is left out, and for dopants that give them the measured added resistivity is typically four times r²SCAN's. For other impurities r²SCAN's is typically off by a factor of 1.6, either way. Both missed our pass mark of 1.5. Defects nearly always lower the conductivity, so the tally of signs says little here."], "members": [{"member": "a charge of +2", "r²SCAN": 1.8, "HSE06": 1.77, "PBEsol": 2.02}, {"member": "a charge of +1", "r²SCAN": 1.81}, {"member": "a charge of 0", "r²SCAN": 1.72, "HSE06": 1.7, "PBEsol": 1.93}], "agreement": {"all methods": {"on_each_member's_sign": {"agree": 2, "disagree": 0}, "on_each_pair's_order": {"agree": 1, "disagree": 0}}, "HSE06 against r²SCAN": {"on_each_member's_sign": {"agree": 2, "disagree": 0}, "on_each_pair's_order": {"agree": 1, "disagree": 0}, "mean_difference": -0.025, "mean_absolute_difference_as_percent_of_the_mean_size": 1.4, "mean_absolute_difference_in_changes_between_members_as_percent_of_their_mean_size": 12.5}, "PBEsol against r²SCAN": {"on_each_member's_sign": {"agree": 2, "disagree": 0}, "on_each_pair's_order": {"agree": 1, "disagree": 0}, "mean_difference": 0.215, "mean_absolute_difference_as_percent_of_the_mean_size": 12.2, "mean_absolute_difference_in_changes_between_members_as_percent_of_their_mean_size": 12.5}}}, {"quantity": "the fall in the conductivity, as a mean over directions, at 300 K with 1e20 defects per cm³, in per cent", "methods_and_checks": ["Each value is from VASP's force constants in that method, our T-matrix for one defect, and phono3py's Boltzmann equation, with our own sum over the three lowest branches. HSE06 and PBEsol take part of their force constants from r²SCAN, so the three aren't independent. Scattering by free carriers is left out, and for dopants that give them the measured added resistivity is typically four times r²SCAN's. For other impurities r²SCAN's is typically off by a factor of 1.6, either way. Both missed our pass mark of 1.5. Defects nearly always lower the conductivity, so the tally of signs says little here."], "members": [{"member": "a charge of +2", "r²SCAN": 46.2, "HSE06": 47.8, "PBEsol": 48.3}, {"member": "a charge of +1", "r²SCAN": 46.3}, {"member": "a charge of 0", "r²SCAN": 45.1, "HSE06": 46.8, "PBEsol": 47.2}], "agreement": {"margin": 1.0, "all methods": {"on_each_member's_sign": {"agree": 2, "disagree": 0}, "on_each_pair's_order": {"agree": 0, "disagree": 0, "too_close_to_tell": 1}}, "HSE06 against r²SCAN": {"on_each_member's_sign": {"agree": 2, "disagree": 0}, "on_each_pair's_order": {"agree": 0, "disagree": 0, "too_close_to_tell": 1}, "mean_difference": 1.65, "mean_absolute_difference_as_percent_of_the_mean_size": 3.6, "mean_absolute_difference_in_changes_between_members_as_percent_of_their_mean_size": 9.1}, "PBEsol against r²SCAN": {"on_each_member's_sign": {"agree": 2, "disagree": 0}, "on_each_pair's_order": {"agree": 1, "disagree": 0}, "mean_difference": 2.1, "mean_absolute_difference_as_percent_of_the_mean_size": 4.6, "mean_absolute_difference_in_changes_between_members_as_percent_of_their_mean_size": 0.0}}}, {"quantity": "the guest's mean stiffness against being moved alone, as a change in per cent from that of the atom that it replaces", "methods_and_checks": ["Each value is from VASP's force constants in that method, our T-matrix for one defect, and phono3py's Boltzmann equation, with our own sum over the three lowest branches. HSE06 and PBEsol take part of their force constants from r²SCAN, so the three aren't independent. Scattering by free carriers is left out, and for dopants that give them the measured added resistivity is typically four times r²SCAN's. For other impurities r²SCAN's is typically off by a factor of 1.6, either way. Both missed our pass mark of 1.5."], "members": [{"member": "a charge of +2", "r²SCAN": 14.0, "HSE06": 15.0, "PBEsol": 17.0}, {"member": "a charge of +1", "r²SCAN": -5.0}, {"member": "a charge of 0", "r²SCAN": -17.0, "HSE06": -17.0, "PBEsol": -19.0}], "agreement": {"margin": 2.0, "all methods": {"on_each_member's_sign": {"agree": 2, "disagree": 0}, "on_each_pair's_order": {"agree": 1, "disagree": 0}}, "HSE06 against r²SCAN": {"on_each_member's_sign": {"agree": 2, "disagree": 0}, "on_each_pair's_order": {"agree": 1, "disagree": 0}, "mean_difference": 0.5, "mean_absolute_difference_as_percent_of_the_mean_size": 3.2, "mean_absolute_difference_in_changes_between_members_as_percent_of_their_mean_size": 3.2}, "PBEsol against r²SCAN": {"on_each_member's_sign": {"agree": 2, "disagree": 0}, "on_each_pair's_order": {"agree": 1, "disagree": 0}, "mean_difference": 0.5, "mean_absolute_difference_as_percent_of_the_mean_size": 16.1, "mean_absolute_difference_in_changes_between_members_as_percent_of_their_mean_size": 16.1}}}]}